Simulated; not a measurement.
{"fragment": "Ir(acac)", "formula": "IrC5H7O2", "abbreviations": {"acac": "acetylacetonate, C5H7O2"}, "face": "Ir(211)", "about": "Part of a network of reactions for the thermal atomic layer deposition of Ir on itself. The slab was cut from the crystal at rev-vdW-DF2's lattice (a = 3.859 Å), and is 8.5 Å thick, with its lowest 50% of atoms held. It has (111) terraces three atoms wide, between (100) steps. In rev-vdW-DF2's tests of this slab with Cl, CO and an adatom, a finer k-mesh than the energies' moved an energy of adsorption by up to 0.008 eV (0.4%), a wider cell (where the site was the same) by 0.009 eV (0.5%), and more held layers by 0.02 eV (1.2%), where the percentages are of those energies' mean size.", "method": "Plane-wave PAW DFT. rev-vdW-DF2 made the structures and vibrations, from starts that learned potentials proposed, and r²SCAN+rVV10, optB88-vdW and RPBE are single points on those structures. optB88-vdW is close kin to rev-vdW-DF2, so their agreement shows little, and RPBE has no dispersion, so it binds large fragments too weakly. A star marks what is adsorbed. Each fragment is alone in its cell on a clean face, where a film that grows is crowded and rough. Energies are electronic, with no zero-point energy unless they say so. The slab is Ir72, with its lowest 36 atoms held, in a cell of 1.09 nm² by 27.5 Å, with a dipole correction. Its k-mesh is 2×2 shifted for structures and 3×3 shifted for energies, which are extrapolated from a Gaussian smearing of 0.2 eV. Each energy had a search for lower electronic states. rev-vdW-DF2's also tested for a magnet, and the other methods have spin only where it found one. Free molecules and solids were relaxed in rev-vdW-DF2 too, in cells and meshes of their own, and each method has one cutoff for them and the slab. Atoms count as bonded within 1.22 times the sum of their covalent radii plus 0.1 Å, and hollows of different stacking aren't told apart. Wavenumbers are with the slab held still, so by the reduced mass the stretch of a bond to one of its atoms is too low, by up to about half where that atom is much the lighter.", "search": "The learned potential PET-MAD relaxed 64 starts, which were made by docking it at random sites. It then tried 32 changes to the lowest. Another learned potential relaxed 96 more starts. DFT relaxed 5 of the proposed structures.", "known_errors": ["Against 9 binding energies of H, O and small molecules on Ru, Rh and Ir, derived from measurements, the mean absolute error was 0.33 eV (29% of the mean size) in rev-vdW-DF2, 0.49 (43%) in r²SCAN+rVV10, 0.33 (29%) in optB88-vdW and 0.29 (25%) in RPBE. In rev-vdW-DF2, all of them were too strong. RPBE's error is mostly that of NH₃ and two alkanes, which it binds too weakly or not at all. In rev-vdW-DF2, 7 differences between them of over 0.2 eV (0.61 on average) were 25% off, and 100% had the right sign. So rev-vdW-DF2 missed our pass mark (0.2 eV and 25%, with differences under 50% off and 85% right in sign). Trends between faces are barely tested. No measured case had a halogen, a precursor or a large ligand, or was on Mo or a compound.", "In all 26 whole reactions that were checked against tabulated enthalpies (of metal halides, carbonyls and RuO₄), all four methods put the way from the gaseous precursor to the film too far uphill, by a mean 1.6 to 1.9 eV a molecule (47% to 57% of the mean size). Their spread doesn't show this error, and how it's shared among the steps is unknown.", "A random 75 early fragments were searched again, about three times as hard and from another seed. In rev-vdW-DF2 that found a state over 0.1 eV lower (3% of a mean formation energy) in 6 of them, by at most 0.8 eV. The larger ones among them had had about 50 to 65 starts on PET-MAD, where later ones have 112."], "first_starts_that_became_something_else_on_PET-MAD": {"Ir(CH3C(O)CC(CH3)O)* + H*": 2, "Ir* + acac*": 1}, "formation_energy_eV": {"reaction": "Ir(solid) + 5 CH4(g) + 2 H2O(g) → Ir(acac)* + 8.5 H2(g)", "rev-vdW-DF2": 3.86, "r²SCAN+rVV10": 4.14, "optB88-vdW": 3.73, "RPBE": 5.97, "range": "2.24 eV, 51% of their mean size (0.41 eV without RPBE)", "signs": "agree"}, "in_rev-vdW-DF2": {"bonded": "Ir to 5 Ir; C to 1 Ir (×2); O to 1 Ir", "bonds_to_the_slab_Å": {"Ir1–Ir(s)": [2.55, 2.56, 2.65, 2.69, 2.69], "C6–Ir(s)": [2.18], "C8–Ir(s)": [2.15], "O15–Ir(s)": [2.12]}, "own_bonds_Å": {"C2–C6": 1.51, "Ir1–O7": 1.96, "C6–O7": 1.36, "C6–C8": 1.47, "C8–C10": 1.46, "C10–C11": 1.5, "C10–O15": 1.26}, "bader_charge_e": -0.19, "bader_charges_e": {"Ir1": 0.29, "C2": 0.03, "C6": 0.52, "O7": -0.98, "C8": -0.11, "C10": 0.84, "C11": 0.01, "O15": -1.06}, "work_function_eV": {"clean": 5.53, "with_it": 4.43}, "d_band_centre_of_the_bonded_atoms_when_clean_eV": -2.1, "largest_move_of_a_slab_atom_Å": 0.2, "wavenumbers_cm-1": "44 81 92 104 116 134 138 167 173 208 238 242 285 344 396 436 516 581 619 640 798 888 909 958 975 994 1001 1126 1189 1204 1328 1340 1351 1397 1401 1417 1419 1516 2903 2927 2962 2998 3008 3041 3061", "poses_and_their_eV_above_it_on_the_structures_mesh": [["Ir to 5 Ir; C to 1 Ir (×2); O to 1 Ir", 0.0], ["Ir to 5 Ir; C to 1 Ir (×2); O to 1 Ir", 0.03], ["Ir to 5 Ir; C to 1 Ir (×2); O to 1 Ir", 0.09], ["Ir to 5 Ir; O to 1 Ir; C to 1 Ir (×2)", 0.15]], "structure_Å": "Ir1 0.00 0.00 0.74; C2 1.41 -2.83 2.84; H3 1.42 -2.68 3.94; H4 2.29 -2.33 2.42; H5 1.46 -3.91 2.63; C6 0.15 -2.21 2.28; O7 0.07 -0.87 2.50; C8 -1.07 -3.02 2.17; H9 -0.95 -4.06 2.48; C10 -2.36 -2.46 2.57; C11 -3.14 -3.15 3.64; H12 -2.50 -3.44 4.48; H13 -3.54 -4.09 3.21; H14 -3.97 -2.53 3.97; O15 -2.87 -1.41 2.07; Ir(s) -1.07 0.97 -1.37; Ir(s) 1.11 -0.80 -1.40; Ir(s) 1.40 1.76 -0.64; Ir(s) -2.48 -0.79 0.09; Ir(s) -0.34 -2.62 0.19"}, "run_times": ["a search for a fragment's poses with the learned potential PET-MAD (87 atoms): 774 s on 16 vCPUs (AMD EPYC).", "relaxations with a learned potential, and not DFT (87 atoms): 21 s on one shared H100.", "rev-vdW-DF2 relaxation of a slab, 6 runs (72 to 87 atoms): 37 to 2,440 s each on 16 vCPUs (AMD EPYC, Intel Xeon).", "rev-vdW-DF2 single point on a slab, with a search for lower electronic states, 3 runs (72 to 87 atoms): 43 to 546 s each on 16 vCPUs (AMD EPYC).", "r²SCAN+rVV10 single point on a slab, with a search for lower electronic states, 2 runs (72 to 87 atoms): 302 to 362 s each on 16 vCPUs (AMD EPYC, Intel Xeon).", "optB88-vdW single point on a slab, with a search for lower electronic states, 2 runs (72 to 87 atoms): 76 to 97 s each on 16 vCPUs (AMD EPYC, Intel Xeon).", "RPBE single point on a slab, with a search for lower electronic states, 2 runs (72 to 87 atoms): 53 to 68 s each on 16 vCPUs (AMD EPYC, Intel Xeon).", "rev-vdW-DF2 force constants of an adsorbate by finite differences in the DFT code, 3 runs (87 atoms): 867 to 944 s each on 16 vCPUs (AMD EPYC, Intel Xeon)."]}